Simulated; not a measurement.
{"formula": "La2Ag3ZnGa4", "space_group": "P-4m2", "property": "optical response and colour of a metal", "method": {"name": "r²SCAN", "program": "dft", "known_error": "In our tests on 21 metals, its reflectance near 633 nm missed the measured one by 4 percentage points in the median, but by 19 to 28 in copper, TiN and AuAl₂, and in an earlier test by 38 in VN."}, "notes": ["The spectrum is that of independent particles, without local fields or spin–orbit coupling. The free electrons' damping isn't calculated, but taken as 0.1 eV. The transitions between bands are smeared by 0.1 eV, and their lifetimes, which would smooth peaks and dips, are left out.", "A reflectance is a flat surface's at normal incidence, and the colour is that of its mirror reflection in daylight. They and ε are means over polarisations. The film is free-standing and has that mean ε, and the sunlight is AM1.5G. The sphere is far smaller than the wavelength, and a value for a range is a mean over photon energy. The dip is the lowest clear local minimum from 390 to 750 nm, and its place is only rough.", "r²SCAN puts the filled d bands of Ag too high, so any transitions from them begin too low, in a true metal by some tenths of an eV. r²SCAN misplaces the f levels of La, so the transitions from or to them are unreliable.", "The lowest plasmon is taken as the first energy at which ε₁ rises through zero with an ε₂ under 2, or under 5 if that zero is sharp. The strongest peak of energy loss can lie far higher. Over 8 eV ε₁ often grazes zero, so the plasmon can be many eV wide, and another zero could have counted. Its energy hasn't been tested against measurement."], "structure": {"cell": {"a": 4.407, "c": 10.725}, "sites": [["La", "2g", 0, 0.5, 0.2473], ["Ag", "1a", 0, 0, 0], ["Ag", "2g", 0, 0.5, 0.632], ["Zn", "1b", 0.5, 0.5, 0], ["Ga", "1c", 0.5, 0.5, 0.5], ["Ga", "1d", 0, 0, 0.5], ["Ga", "2g", 0, 0.5, 0.8695]], "relaxed_in": "r²SCAN", "starting_structure": "a calculated one from the Alexandria database"}, "values": {"unscreened_plasma_energy_of_free_electrons_eV": 4.87, "least_unscreened_plasma_energy_over_polarisations_eV": 4.11, "polarisation_of_plasmon_and_onset": "across c", "lowest_plasmon_eV": 12.32, "interband_onset_eV": null, "reflectance_percent": {"450 nm": 47, "550 nm": 54, "633 nm": 57, "650 nm": 57}, "permittivity_at_633_nm": {"ε1": -5.5, "ε2": 17}, "dip_in_reflectance": {"wavelength_nm": 400, "reflectance_percent": 43}, "interband_ε2": {"0.5 eV": 53, "0.75 eV": 41, "1 eV": 27, "1.25 eV": 22, "1.5 eV": 20, "2 eV": 16, "3 eV": 10, "5 eV": 7.0}, "plasmonic_quality_−ε1/ε2_at_633_nm": 0.33, "colour_CIELAB": {"L*": 79, "a*": -1, "b*": 7, "C*": 8}, "sunlight_absorbed_by_an_opaque_piece_percent": 38, "daylight_through_a_10_nm_film_percent": 31, "width_of_hyperbolic_range_eV": 0.0, "absorption_of_a_small_sphere_in_water_um2_per_um3": {"400 to 700 nm": 21, "700 to 1350 nm": 6.2}, "mean_interband_ε2_from_800_to_2500_nm": 31}, "ground_state": {"method": "r²SCAN", "program": "dft", "energy_above_hull_meV_per_atom": 63, "magnetic_order": "none"}, "notes_on_the_results": {"notes": ["The free electrons' plasma energy is 4.87 eV (5.2 across c and 4.1 along c). The plasmon is given for light polarised across c, where the crystal conducts best. With the transitions between bands, the lowest plasmon lies at 12.32 eV, where that polarisation's ε₁ rises through zero and ε₂, with the free electrons' part, is 0.73.", "For light polarised across c, the ε₂ of the transitions between bands is already over 1 at 0.3 eV, the lowest energy that is looked at, so no onset is given. A clear window, in which it stays under 1 just above the plasmon, is looked for only where the plasmon lies under 5 eV.", "At 633 nm, by axis, ε is −7.5 + 19i across c and −1.6 + 11i along c. Depending on the polarisation, it reflects 62% across c and 47% along c, a contrast of 14 points by the unrounded values.", "The absorption of a small sphere of it in water has no strong, clear peak between 0.5 and 5 eV, but rises to 78 μm² per μm³ by 5 eV. The sphere's plasmon needs ε₁ near −3.5 and a small ε₂.", "From 2.35 eV to 3.22 eV, ε₁ is negative for one polarisation and positive for another. But to count as hyperbolic it has to be larger in size than ε₂ in both, and no such range is 0.05 eV wide. Within that stretch it comes nearest at 2.72 eV, where ε is −3.1 + 9.7i across c and 2.5 + 12i along c."]}, "run_times": {"this_property": ["r²SCAN single point with independent-particle optics (10 atoms, 294 k-points, 147-point k-mesh for the optics, 158 bands, k·p interpolation between the k-points): 2.2 min on 4 vCPUs (AMD EPYC)."]}}